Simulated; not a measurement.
{"formula": "Hf2TiPd4As4", "space_group": "Pm", "property": "surface energy and work function", "of": {"face": "(1 0 0)", "terminations": ["half a plane of Ti, with Pd at 0.68 Å beneath it as cut", "half a plane of Ti, with Pd at 1.22 Å beneath it as cut"]}, "method": {"name": "r²SCAN on a slab", "program": "dft", "known_error": "In our r²SCAN tests, work functions were 0.2 eV too low on average and up to 0.7 (37 faces of 16 crystals), and five elements' mean surface energies within 21% of measurement; compounds' are untested."}, "notes": ["The surface stress is rough: in our test on one face of a metal, it went from 0.8 to 1.9 N/m with the mesh and the thickness.", "The cut leaves half of one plane on each side, and a face that ends in a whole plane can have very different values.", "The slab's two sides differ, so its energy and stress are their means, and any pair of numbers is in the order of the terminations.", "The slab is bare and stoichiometric. A learned potential (PET-OMat) chose its cut and starting positions, from which r²SCAN relaxed it, with its middle held. A reconstruction may have been missed, and no other thickness was tried.", "The values leave out spin–orbit coupling."], "caution": "The crystal's structure or ground state is in some doubt; see the notes after the results.", "structure": {"cell": {"a": 6.489, "b": 3.863, "c": 7.662, "beta": 90.76}, "sites": [["Hf", "1a", 0, 0, 0], ["Hf", "1b", 0.0871, 0.5, 0.3809], ["Ti", "1a", 0.5042, 0, 0.8724], ["Pd", "1a", 0.3988, 0, 0.259], ["Pd", "1a", 0.9094, 0, 0.6286], ["Pd", "1b", 0.1795, 0.5, 0.7508], ["Pd", "1b", 0.6928, 0.5, 0.1263], ["As", "1a", 0.3289, 0, 0.5752], ["As", "1a", 0.7995, 0, 0.3163], ["As", "1b", 0.2941, 0.5, 0.0612], ["As", "1b", 0.7616, 0.5, 0.8043]], "relaxed_in": "r²SCAN", "starting_structure": "a calculated one from the Open Quantum Materials Database", "slab": {"atoms": 44, "thickness_A": 13.0, "surface_cell": {"a": 7.66, "b": 7.73, "gamma": 90.0}}}, "values": {"mean_surface_energy_J_per_m2": 1.06, "work_function_eV": [3.89, 3.57], "mean_tensile_surface_stress_averaged_over_directions_N_per_m": -0.6, "outer_atoms_move_out_from_slab_middle_A": [{"Ti": -0.48}, {"Ti": -0.49}]}, "ground_state": {"method": "r²SCAN", "program": "dft", "energy_above_hull_meV_per_atom": 5, "magnetic_order": "none"}, "notes_on_the_results": {"notes": ["The cut breaks 10.1 Ti–Pd (2.99 to 3.25 Å), 8.4 Ti–As (2.53 to 2.78 Å), 6.8 Pd–As (2.63 Å), 6.8 Pd–Pd (2.91 Å) and 3.4 Hf–Ti (3.35 to 3.43 Å) bonds per nm², for the two new faces together.", "Another cut of this face gives 1.15 J/m², as the mean of its two sides.", "The remaining notes are on the crystal's structure and ground state.", "The ground state's bands, in r²SCAN, touch or overlap only slightly, and that functional can close a real gap."]}, "run_times": {"this_property": ["The learned potential PET-OMat, first guess at the structure, which DFT may not use (11 atoms): 10 s on 4 vCPUs (AMD EPYC).", "The learned potential PET-OMat, screening and relaxations of candidate slabs, 3 runs (at most 112 atoms): from 60 s (1 face) to 4.2 min (15 faces) on 16 vCPUs (Intel Xeon), summing to 6.5 min.", "r²SCAN relaxation in a fixed cell, 6 runs (cell with vacuum): from 59 s (33 atoms, 40 k-points, 6 steps) to 10 min (66 atoms, 20 k-points, 7 steps) on 16 vCPUs, summing to 20 min.", "r²SCAN single point, 12 runs: from 24 s (11 atoms, 1,134 k-points) to 6.0 min (66 atoms, 42 k-points, cell with vacuum) on 16 vCPUs, summing to 25 min.", "Together these used 14 vCPU-hours.", "These runs were for 6 cuts of its faces together."]}}